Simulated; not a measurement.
{"formula": "Sc4PtAgAu2", "space_group": "R-3m", "property": "Bader charges", "method": {"name": "r²SCAN, with Bader's analysis of the density", "program": "our DFT code", "known_error": "In our tests on over 100 crystals, our DFT code's and VASP's mean charges of an element differed by 0.01 e in the median, and by about 0.3 e at most, in perchlorates, where our DFT code's match a calculation with all the electrons."}, "notes": ["A Bader charge is not an oxidation state: in a salt it's usually smaller, and in an alloy it also counts how the atoms share the space.", "Our own script averages the atoms' charges, and gives any maximum of the density on a bond between two like atoms of a non-metal or metalloid to those atoms.", "Electrons between the atoms, as in an electride, count as an atom's unless the density has a maximum there.", "The values leave out spin–orbit coupling."], "values": {"mean_charges_e": {"Sc": 1.64, "Pt": -2.09, "Ag": -1.01, "Au": -1.72}, "mean_basin_volumes_Å3": {"Sc": 11.0, "Pt": 29.0, "Ag": 23.6, "Au": 28.0}}, "structure": {"cell": {"a": 4.756, "c": 23.357}, "sites": [["Sc", "6c", 0, 0, 0.1198], ["Sc", "6c", 0, 0, 0.3705], ["Pt", "3a", 0, 0, 0], ["Ag", "3b", 0, 0, 0.5], ["Au", "6c", 0, 0, 0.2422]], "relaxed_in": "r²SCAN", "starting_structure": "a calculated one from the Alexandria database"}, "ground_state": {"method": "r²SCAN", "program": "our DFT code", "energy_above_hull_meV_per_atom": 5, "magnetic_order": "none"}, "run_times": {"this_property": ["Our DFT code, r²SCAN single point with Bader charges (8 atoms, 784 k-points): 22 s on 4 vCPUs (AMD EPYC)."]}}